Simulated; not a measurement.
{"material": "amorphous SiO₂/largely crystalline HfO₂ with an oxide layer of 75% Sc and 25% Ta", "family": "dipole layers between amorphous silica and largely crystalline hafnia", "design": {"dopant": "Ta", "codopant": "Sc", "share": 75}, "added_cations_1e14_per_cm2": {"Sc": 5.44, "Ta": 1.81}, "method": "Learned potentials made this structure. NEP89 quenched the two films, and PET-MAD relaxed them, and then, with every mass set to 25 u, melted the middle of the stack at 5000 K, held it at 3200 K for 4.5 ps, cooled it to 1400 K in 9 ps and then to 100 K, and relaxed it. r²SCAN at 500 eV (PAW, Γ point, dipole correction) then relaxed it for up to 12 steps, towards 0.12 eV/Å. Atoms tagged 0 stayed where the potentials put them, and those tagged 2 moved as one body. The undoped stacks' and crystalline oxides' values were calculated beforehand in the DFT code, with the same PAW files. A threshold shift is the vacuum step of a blank, which is the same stack with a layer of HfO₂, less this stack's.", "check_against_measurements": "This method missed its check: for six elements, differences between mean shifts were 0.32 V off, where 0.25 was allowed and predicting no change gives 0.44. That supports a large change's direction, and not its size. The other quantities are unchecked. Measured with Sc alone, in other stacks: −0.05 V for a whole film of its oxide, with fixed charge taken out (Adachi et al., ECS Transactions 11(4), 157, 2007).", "limits": "There is no silicon channel, gate metal or fixed charge, and the layer was put at the interface by hand. The potentials have no explicit long-range electrostatics. PET-MAD's energies favour large dipoles more than r²SCAN's do, so it probably exaggerates differences between layers. The slab's free faces can set its gap. The melt's height is fixed by an assumed volume for each oxide, which the added thickness mostly repeats.", "note": "This is one small glass. Its step scatters from glass to glass by 0.6 to 1.2 V, depending on the layer, so only the mean of many is a prediction. A state's shares are as the DFT code divides it among the atoms, and another division would give other shares.", "zero_of_the_shifts": "The blank only adds HfO₂ to HfO₂, which should shift nothing, yet its vacuum step lies 0.26 ± 0.05 V from that of the stack with no layer, for an unknown cause. So the zero of these shifts is unsure by about that much, and those from the blank were mostly more negative than the measured ones. This layer's mean shift is negative from the blank and positive from the stack with no layer, so the calculation doesn't show which way it moves a threshold.", "threshold_shift_of_all_cells_V": {"mean": -0.131, "standard_error": 0.081, "cells": 126, "mean_from_the_stack_with_no_layer": 0.129}, "r2SCAN": {"vacuum_step_hafnia_less_silica_eV": -2.437, "slab_gap_eV": 3.394, "highest_filled_state_shares": {"O": 0.96, "Si": 0.03, "Hf": 0.0, "Sc": 0.01, "Ta": 0.0}, "lowest_empty_state_shares": {"O": 0.31, "Si": 0.0, "Hf": 0.12, "Sc": 0.26, "Ta": 0.32}, "threshold_shift_V": 0.741, "largest_force_left_eV_per_angstrom": 0.113, "dopants": {"Sc": {"effective_coordination_number": 4.81, "oxygen_bond_angstrom": 2.057, "share_of_its_oxygens_on_Si": 0.42, "share_of_its_oxygens_on_Hf": 0.62}, "Ta": {"effective_coordination_number": 5.45, "oxygen_bond_angstrom": 1.977, "share_of_its_oxygens_on_Si": 0.08, "share_of_its_oxygens_on_Hf": 0.83}}, "Si_O_Si_bridges": 41, "oxygens_on_one_Si": 14, "O_O_bonds": 0}, "structure_from_the_learned_potentials": {"cell_angstrom": [10.5, 10.5, 29.0], "elements": "O O O O O Si Si O O O O O O O Si O O Si O O O Si Si Si Si O O Si O O O Si O Si O O O O O O O Si O O O Si O Si O O Si Si O O Si O Si O O Si Si O O O Si O Si O O Si O Si O O O O Hf Hf O Hf Hf O O O O O O O O Hf O O Hf Hf O Hf O Hf Hf O O O Hf O Hf Hf O Hf O Hf O O O O Hf O Hf Hf O Hf O Hf O Hf O O O O O O O O O O O O O O O Hf Hf Hf O O O O Sc O O Sc Sc O O Sc O Sc O O Sc O Ta O O O Ta O", "tags": "0001000011000001111000010111010011111001001001101011111011010011100111102112122122111112222121222111112112221121221212221112111222121122212121121111111111111111111111", "positions_angstrom": [[8.595, 2.858, 5.169], [7.49, 2.323, 7.479], [4.572, 2.184, 7.764], [6.218, 10.156, 11.962], [8.938, 7.068, 8.421], [7.246, 3.088, 6.07], [4.482, 1.883, 6.174], [7.182, 4.684, 6.353], [0.702, 2.896, 10.151], [3.309, 0.71, 9.637], [0.291, 10.341, 7.834], [3.583, 8.041, 5.717], [9.866, 8.601, 6.128], [5.073, 6.066, 6.281], [10.054, 2.414, 5.771], [10.042, 4.955, 11.347], [7.661, 4.013, 12.133], [4.678, 1.521, 9.242], [2.837, 3.088, 11.956], [5.875, 2.416, 5.49], [7.478, 7.368, 6.319], [3.532, 6.531, 6.321], [8.811, 2.454, 8.401], [5.953, 9.637, 10.432], [6.568, 6.095, 6.856], [8.96, 3.865, 9.241], [1.913, 8.908, 10.171], [0.065, 3.619, 14.704], [2.935, 6.519, 7.842], [3.314, 4.915, 9.987], [10.207, 0.818, 5.433], [3.209, 9.513, 6.305], [5.05, 4.466, 12.046], [0.67, 9.241, 11.186], [0.945, 0.121, 11.931], [4.447, 1.211, 18.116], [8.956, 1.146, 9.317], [2.65, 5.409, 5.508], [6.499, 6.269, 8.477], [4.848, 2.766, 10.221], [4.184, 0.282, 5.929], [2.167, 3.931, 6.049], [0.817, 5.494, 9.313], [8.343, 9.506, 7.946], [10.048, 2.59, 7.381], [7.577, 7.061, 9.418], [0.067, 2.89, 13.301], [9.527, 10.202, 8.843], [7.822, 6.233, 10.755], [0.786, 3.398, 5.345], [3.921, 3.813, 11.056], [10.484, 1.224, 16.691], [9.881, 9.375, 10.164], [4.492, 8.95, 10.243], [8.526, 5.324, 11.847], [2.064, 4.099, 7.683], [3.185, 9.579, 9.499], [4.98, 0.177, 14.346], [1.741, 9.798, 5.709], [10.428, 4.24, 9.887], [8.673, 8.107, 7.152], [3.147, 9.31, 7.907], [8.927, 6.135, 13.19], [5.913, 0.459, 9.45], [6.238, 0.52, 13.36], [3.262, 2.797, 5.644], [2.335, 5.307, 8.754], [7.009, 8.493, 9.963], [6.128, 2.129, 13.046], [6.238, 3.723, 12.847], [7.575, 0.187, 14.233], [0.245, 10.005, 6.244], [3.927, 2.758, 23.764], [2.952, 8.284, 15.313], [4.906, 2.75, 20.227], [1.485, 2.757, 23.825], [9.432, 1.006, 19.4], [2.635, 4.507, 23.399], [9.135, 8.006, 21.81], [8.081, 9.626, 15.834], [0.046, 6.256, 22.3], [9.176, 9.762, 23.76], [5.1, 6.124, 20.166], [0.56, 8.119, 18.323], [10.028, 2.765, 20.104], [7.291, 0.935, 19.119], [9.996, 4.787, 17.874], [9.175, 2.761, 23.763], [6.734, 2.759, 23.818], [2.634, 1.006, 23.398], [6.414, 1.009, 21.999], [8.063, 6.409, 19.473], [7.881, 4.508, 23.392], [3.604, 4.562, 19.727], [1.485, 9.755, 23.823], [0.048, 2.758, 22.294], [9.137, 1.015, 21.807], [3.286, 1.242, 19.766], [1.598, 9.142, 16.693], [7.578, 8.995, 20.115], [2.412, 9.932, 19.963], [10.456, 6.265, 20.113], [2.634, 8.005, 23.4], [2.431, 5.259, 16.864], [1.024, 6.134, 17.958], [5.296, 6.259, 22.29], [6.41, 4.509, 22.001], [7.881, 8.008, 23.392], [9.054, 4.159, 15.176], [6.383, 5.952, 18.6], [3.887, 1.009, 21.813], [5.866, 7.796, 18.033], [6.734, 6.259, 23.816], [3.927, 9.761, 23.77], [9.361, 8.107, 19.587], [3.886, 8.013, 21.813], [3.376, 8.295, 19.725], [7.884, 1.009, 23.39], [1.163, 1.008, 22.009], [0.05, 9.756, 22.294], [2.549, 6.297, 19.421], [9.216, 4.64, 19.726], [7.527, 3.894, 18.894], [5.297, 2.758, 22.291], [2.387, 2.99, 19.608], [6.16, 9.981, 16.705], [0.919, 5.011, 14.615], [1.161, 4.509, 22.013], [1.487, 6.256, 23.831], [3.93, 6.259, 23.767], [0.509, 2.507, 15.861], [6.735, 9.759, 23.818], [5.02, 9.63, 20.001], [10.18, 9.848, 20.212], [9.132, 4.514, 21.808], [3.883, 4.513, 21.81], [9.176, 6.258, 23.772], [4.906, 4.446, 18.125], [1.162, 8.003, 22.011], [4.335, 1.124, 15.992], [5.296, 9.76, 22.295], [5.15, 4.334, 15.998], [4.494, 6.291, 15.64], [6.412, 8.01, 22.001], [7.566, 7.856, 15.299], [3.35, 8.56, 17.734], [7.847, 5.927, 14.863], [7.036, 5.351, 16.696], [6.315, 4.567, 14.274], [8.264, 3.584, 16.882], [4.802, 8.258, 16.255], [2.599, 0.298, 16.166], [3.926, 2.946, 15.421], [6.037, 2.473, 18.605], [2.533, 6.358, 13.346], [0.654, 6.173, 12.736], [10.251, 10.257, 15.932], [0.647, 0.799, 18.123], [1.164, 2.067, 11.875], [6.359, 2.713, 16.599], [6.576, 9.634, 18.762], [0.426, 7.949, 12.116], [9.005, 1.683, 17.304], [8.445, 9.193, 17.878], [2.5, 6.36, 15.195], [0.922, 7.208, 16.096]]}, "structure_after_r2SCAN": {"cell_angstrom": [10.5, 10.5, 29.0], "elements": "O O O O O Si Si O O O O O O O Si O O Si O O O Si Si Si Si O O Si O O O Si O Si O O O O O O O Si O O O Si O Si O O Si Si O O Si O Si O O Si Si O O O Si O Si O O Si O Si O O O O Hf Hf O Hf Hf O O O O O O O O Hf O O Hf Hf O Hf O Hf Hf O O O Hf O Hf Hf O Hf O Hf O O O O Hf O Hf Hf O Hf O Hf O Hf O O O O O O O O O O O O O O O Hf Hf Hf O O O O Sc O O Sc Sc O O Sc O Sc O O Sc O Ta O O O Ta O", "tags": "0001000011000001111000010111010011111001001001101011111011010011100111102112122122111112222121222111112112221121221212221112111222121122212121121111111111111111111111", "positions_angstrom": [[8.595, 2.858, 5.169], [7.49, 2.323, 7.479], [4.572, 2.184, 7.764], [6.181, 10.147, 11.954], [8.938, 7.068, 8.421], [7.246, 3.088, 6.07], [4.482, 1.883, 6.174], [7.182, 4.684, 6.353], [0.696, 2.899, 10.163], [3.29, 0.703, 9.644], [0.291, 10.341, 7.834], [3.583, 8.041, 5.717], [9.866, 8.601, 6.128], [5.073, 6.066, 6.281], [10.054, 2.414, 5.771], [10.012, 4.949, 11.326], [7.632, 3.993, 12.11], [4.654, 1.519, 9.238], [2.795, 3.129, 11.976], [5.875, 2.416, 5.49], [7.478, 7.368, 6.319], [3.532, 6.531, 6.321], [8.811, 2.454, 8.401], [5.932, 9.634, 10.416], [6.568, 6.095, 6.856], [8.954, 3.866, 9.238], [1.901, 8.901, 10.171], [-0.006, 3.617, 14.687], [2.935, 6.519, 7.842], [3.301, 4.926, 9.995], [10.207, 0.818, 5.433], [3.209, 9.513, 6.305], [5.024, 4.477, 12.037], [0.659, 9.236, 11.178], [0.939, 0.109, 11.936], [4.402, 1.198, 18.122], [8.958, 1.146, 9.32], [2.65, 5.409, 5.508], [6.499, 6.269, 8.477], [4.806, 2.758, 10.233], [4.184, 0.282, 5.929], [2.167, 3.931, 6.049], [0.816, 5.496, 9.319], [8.343, 9.506, 7.946], [10.048, 2.59, 7.381], [7.571, 7.068, 9.411], [0.001, 2.893, 13.284], [9.527, 10.202, 8.843], [7.801, 6.234, 10.75], [0.786, 3.398, 5.345], [3.89, 3.818, 11.057], [10.404, 1.24, 16.696], [9.869, 9.373, 10.167], [4.475, 8.944, 10.24], [8.496, 5.305, 11.822], [2.064, 4.099, 7.683], [3.172, 9.573, 9.494], [4.908, 0.188, 14.308], [1.741, 9.798, 5.709], [10.423, 4.238, 9.874], [8.673, 8.107, 7.152], [3.147, 9.31, 7.907], [8.893, 6.102, 13.176], [5.892, 0.461, 9.449], [6.176, 0.523, 13.332], [3.262, 2.797, 5.644], [2.335, 5.307, 8.754], [7.0, 8.498, 9.959], [6.074, 2.131, 13.026], [6.204, 3.72, 12.824], [7.497, 0.2, 14.234], [0.245, 10.005, 6.244], [3.788, 2.771, 23.759], [2.861, 8.263, 15.289], [4.803, 2.765, 20.223], [1.346, 2.771, 23.819], [9.331, 1.018, 19.381], [2.495, 4.52, 23.394], [8.996, 8.02, 21.805], [8.012, 9.646, 15.822], [-0.093, 6.269, 22.295], [9.036, 9.775, 23.755], [4.995, 6.13, 20.149], [0.435, 8.126, 18.28], [9.906, 2.773, 20.107], [7.196, 0.94, 19.131], [9.915, 4.775, 17.873], [9.036, 2.774, 23.758], [6.594, 2.772, 23.812], [2.494, 1.02, 23.393], [6.275, 1.022, 21.994], [7.968, 6.415, 19.432], [7.741, 4.522, 23.386], [3.511, 4.555, 19.705], [1.346, 9.768, 23.818], [-0.091, 2.772, 22.289], [8.998, 1.028, 21.801], [3.201, 1.229, 19.746], [1.507, 9.122, 16.655], [7.433, 8.944, 20.081], [2.311, 9.925, 19.939], [10.342, 6.282, 20.113], [2.495, 8.019, 23.395], [2.34, 5.249, 16.879], [0.928, 6.136, 17.946], [5.157, 6.272, 22.285], [6.271, 4.522, 21.995], [7.742, 8.021, 23.387], [8.992, 4.166, 15.173], [6.284, 5.962, 18.574], [3.748, 1.022, 21.807], [5.771, 7.802, 18.009], [6.595, 6.273, 23.811], [3.788, 9.774, 23.765], [9.244, 8.117, 19.558], [3.746, 8.026, 21.808], [3.27, 8.282, 19.72], [7.744, 1.022, 23.385], [1.023, 1.021, 22.003], [-0.09, 9.77, 22.288], [2.434, 6.281, 19.428], [9.118, 4.656, 19.718], [7.43, 3.919, 18.889], [5.157, 2.772, 22.286], [2.307, 2.977, 19.58], [6.056, 9.98, 16.674], [0.86, 4.996, 14.611], [1.021, 4.523, 22.008], [1.348, 6.27, 23.826], [3.791, 6.272, 23.762], [0.428, 2.513, 15.856], [6.596, 9.773, 23.813], [4.906, 9.638, 19.989], [10.035, 9.852, 20.208], [8.992, 4.528, 21.802], [3.744, 4.526, 21.805], [9.036, 6.271, 23.766], [4.82, 4.438, 18.101], [1.023, 8.016, 22.006], [4.31, 1.104, 15.989], [5.157, 9.773, 22.289], [5.094, 4.317, 15.977], [4.41, 6.276, 15.644], [6.273, 8.023, 21.996], [7.598, 7.858, 15.297], [3.229, 8.499, 17.73], [7.798, 5.922, 14.84], [6.961, 5.357, 16.677], [6.275, 4.546, 14.264], [8.193, 3.591, 16.877], [4.676, 8.243, 16.246], [2.588, 0.256, 16.208], [3.872, 2.926, 15.438], [5.957, 2.487, 18.611], [2.495, 6.32, 13.347], [0.617, 6.162, 12.694], [10.195, 10.268, 15.935], [0.557, 0.841, 18.136], [1.148, 2.06, 11.883], [6.299, 2.709, 16.602], [6.464, 9.646, 18.742], [0.41, 7.944, 12.116], [8.91, 1.677, 17.287], [8.341, 9.247, 17.875], [2.416, 6.324, 15.187], [0.837, 7.18, 16.074]]}, "run_times": ["melt and quench of 2 cells with the learned potential PET-MAD, 64 runs (166 atoms): 2,144 to 5,477 s each on 4 vCPUs (AMD EPYC, Intel Xeon).", "r²SCAN relaxation, 127 runs (166 atoms): 121 to 1,001 s each on 16 vCPUs (AMD EPYC, Intel Xeon).", "HSE06 single point, 4 runs (166 atoms): 422 to 528 s each on 16 vCPUs (AMD EPYC)."]}